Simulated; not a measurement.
{"formula": "Na3Mg2NpO6", "space_group": "C2/m", "property": "orbital make-up of the electronic states", "method": {"name": "r²SCAN+U (U = 1 eV on Np), with Löwdin's projections of the states", "program": "dft", "known_error": "We haven't tested it with a U on an f shell, and without a U another choice of orbitals often changes a share by 10 to 60% of itself, and typically moves a centre by 0.1 eV, or by 0.3 for an early metal's d and 0.7 for a metal's p."}, "notes": ["The DFT code projects the states on free atoms' orbitals, made orthogonal by Löwdin's method, and our own script averages over energy, so counts and shares are approximate.", "A shell's centre is the mean energy of the middle 80% of its filled states, over all its element's atoms, and its marks are the means around their 10% and 90% points. Its count includes its share of the bonds, so a formally empty shell has one too.", "What a shell has below the lowest energy that is counted, as in the 2s bands of N, O and F, is left out, so its count can be short.", "Energies are from the valence-band top, and states are counted down to −12 eV. A shell may have gaps between its marks, so its centre is a mean and needn't be a level. Weight in a distant band can pull a mark far out, and the centre too.", "The U lowers the filled states of the shell that it acts on and raises the empty ones, so these figures depend on its size.", "In reality the 5f states of Np are much changed by spin–orbit coupling and by correlation, which are left out, so their figures are only a rough guide.", "The shares of the highest filled and the lowest empty state are means over any states that are degenerate with them. Those within 0.3 eV can differ, since a flatter band nearby can outweigh that state.", "The rest of the states lies in shells that aren't named, such as most elements' outer s, or in no orbital, as between the atoms. Most metals' empty p shells aren't projected on, so their neighbours' counts and shares take in part of that weight.", "The d shell of Np is wide enough to take in part of the neighbours' states, so its weight in the filled states can be too high.", "The remaining notes are on the crystal's structure and ground state.", "The ground state's moments on neptunium are the spins alone, without the orbital moments that spin–orbit coupling brings. The real moments on neptunium, and their order, may be quite different, or they may vanish.", "With spin–orbit coupling a gap in r²SCAN+U is usually too narrow, so it needn't be nearer the real one than the gap without.", "r²SCAN+U can choose the wrong magnetic order, or give one to a crystal that really has none."], "caution": "The crystal's structure or ground state is in some doubt; see the notes after the results.", "structure": {"cell": {"a": 5.497, "b": 9.509, "c": 5.707, "beta": 108.17}, "sites": [["Na", "2a", 0, 0, 0], ["Na", "4g", 0, 0.3245, 0], ["Mg", "4h", 0, 0.1669, 0.5], ["Np", "2d", 0, 0.5, 0.5], ["O", "4i", 0.235, 0, 0.707], ["O", "8j", 0.2373, 0.3337, 0.7081]], "relaxed_in": "r²SCAN+U (U = 1 eV on Np)", "starting_structure": "a calculated one from the Alexandria database"}, "values": {"filled_shells": {"Np 6d": {"electrons_per_atom": 1.7, "centre_eV": -4.37, "lower_mark_eV": -5.2, "upper_mark_eV": -3.1}, "Np 5f": {"electrons_per_atom": 3.7, "centre_eV": -1.7, "lower_mark_eV": -3.6, "upper_mark_eV": -0.1}, "O 2p": {"electrons_per_atom": 5.1, "centre_eV": -3.08, "lower_mark_eV": -4.7, "upper_mark_eV": -1.9}}, "shares_within_0.3_eV_of_the_valence_band_top_percent": {"Np 5f": 76, "O 2p": 22, "the rest": 2}, "shares_within_0.3_eV_of_the_conduction_band_bottom_percent": {"Np 5f": 84, "O 2p": 13, "the rest": 3}, "shares_of_the_highest_filled_state_percent": {"Np 5f": 73, "O 2p": 26, "the rest": 1}, "shares_of_the_lowest_empty_state_percent": {"Np 5f": 92, "O 2p": 5, "the rest": 3}, "other_spins_edge_below_the_valence_band_top_eV": 1.36, "other_spins_edge_above_the_conduction_band_bottom_eV": 0.53, "top_and_bottom_have_opposite_spins": false}, "ground_state": {"method": "r²SCAN+U", "program": "dft", "energy_above_hull_meV_per_atom": 44, "magnetic_order": "ferromagnetic", "kind_of_order_is_decided_in_this_method": false}, "notes_on_the_results": {"notes": ["The remaining notes are on the crystal's structure and ground state.", "The magnetic order is undecided, since the lowest states are too close to rank with confidence.", "The electrons with a U may settle in several states, and this is the lowest that a search found in this cell."]}, "run_times": {"this_property": ["r²SCAN+U single point with density of states (12 atoms, 180 k-points, 1,440-point k-mesh for the density of states, spin-polarised): 27 s on 16 vCPUs (AMD EPYC)."]}}